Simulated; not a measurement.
{"formula": "Ba6Ga2NF", "space_group": "Fm-3m", "property": "electric field gradients and quadrupole couplings", "method": {"name": "r²SCAN+rVV10", "program": "dft", "known_error": "In our tests on 74 crystals, none a known magnet or with a U, 83 quadrupole couplings lay typically 10% from the measured ones, but small ones can be far off, and in four salts with nearly degenerate d orbitals Fe's Mössbauer splittings were mostly 1.6 to 3 times too large."}, "notes": ["The gradients are for atoms at rest. Vzz is the tensor's principal value of largest size. A coupling is the size of eQVzz/h, for the isotope's tabulated quadrupole moment Q (Stone, IAEA, INDC(NDS)-0833, 2021).", "The gradients are those of the magnetic state, whose order, uneven filling of the orbitals or slight distortion can give a site a gradient or an asymmetry that the structure's symmetry forbids. Where it makes a site's atoms differ, the largest is given. An NQR line leaves out the hyperfine field of that order, which would split it."], "caution": "The crystal's structure or ground state is in some doubt; see the notes after the results.", "structure": {"cell": {"a": 10.932}, "sites": [["Ba", "24e", 0.2427, 0, 0], ["Ga", "8c", 0.25, 0.25, 0.25], ["N", "4a", 0, 0, 0], ["F", "4b", 0.5, 0.5, 0.5]], "relaxed_in": "r²SCAN+rVV10", "starting_structure": "a calculated one from the Alexandria database"}, "values": {"sites": {"Ba": {"Vzz_1e21_V_per_m2": -10.6, "asymmetry": 0.0, "Vzz_axis": "along ⟨100⟩ (along its bonds to F and N)", "isotope": "137Ba", "quadrupole_coupling_size_MHz": 60.6, "highest_NQR_line_MHz": 30.3}, "Ga": {"Vzz_1e21_V_per_m2": 0.0}, "N": {"Vzz_1e21_V_per_m2": 0.0}, "F": {"Vzz_1e21_V_per_m2": 0.0}}}, "ground_state": {"method": "r²SCAN+rVV10", "program": "dft", "energy_above_hull_meV_per_atom": 32, "magnetic_order": "ferromagnetic", "kind_of_order_is_decided_in_this_method": false}, "notes_on_the_results": {"notes": ["Among the atoms of Ba, Vzz lies along 3 different directions.", "The remaining notes are on the crystal's structure and ground state.", "The magnetic order is undecided, since the lowest states are too close to rank with confidence. DFT often gives a metal weak moments that the real one lacks, so this one's may not be real."]}, "run_times": {"this_property": ["r²SCAN+rVV10 single point with electric field gradients, 2 runs (10 atoms, spin-polarised): 23 s (9×9×9 k-mesh) and 35 s (11×11×11 k-mesh) on 16 vCPUs (AMD EPYC)."]}}